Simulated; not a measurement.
{"formula": "AgCu3O2", "space_group": "R-3m", "property": "point defect", "of": {"defect": "Yb on Ag's site"}, "method": {"name": "r²SCAN supercell at one k-point, searched from several starting structures in PBEsol, corrected for its size, and set against HSE06's band edges", "program": "VASP 6.6.1, with our DFT code for the band edges and the permittivity, and pydefect 0.10.1 for the correction", "known_error": "Levels of a 4f shell weren't checked against measurement, but in r²SCAN Eu's lay 1.1 and 2.9 eV nearer the valence band, in two crystals, than an empirical model of spectra puts them; formation energies were 0.5 eV off for Schottky and Frenkel pairs, nearly all in halides, and a like calculation of neutral oxygen vacancies was 0.8 eV off."}, "notes": ["Charges from +2 to −1 were calculated, in a supercell of 54 atoms whose images lie 9.8 Å apart. There, at one mean-value k-point, away from Γ, VASP relaxed eleven defect structures with PBEsol, and then, with r²SCAN, the best at each charge that the defect held. A relaxation stops, often at its first step in the second functional, once it is predicted to gain under 4 meV more in the first or 8 meV in the second, and that gain is counted. One that runs out of steps may have up to 50 meV left. The size correction (after Kumagai and Oba) uses a static permittivity of 7.6 to 10.5 by axis.", "Only the nearest neighbours are listed, so longer bonds may be left out.", "The remaining notes are on the crystal's structure and ground state.", "r²SCAN binds monovalent Cu in oxides too weakly against divalent Cu and the metal, by about 0.1 eV for each Cu atom in our test against measurement. So it makes Cu₂O unstable against CuO and Cu, though the real one is stable.", "r²SCAN puts Cu's and Ag's filled d levels too high, so such a compound's gap is typically 0.8 to 1.5 eV too narrow, and can close."], "caution": "Some of these results are doubtful; see the notes after them.", "values": {"stable_charges": null, "transition_levels": null, "formation_energy_with_fermi_level_at_valence_band_top_eV": null, "formation_energy_with_fermi_level_in_mid_gap_eV": null}, "structure": {"cell": {"a": 5.671, "c": 9.123}, "sites": [["Ag", "3a", 0, 0, 0], ["Cu", "9e", 0.5, 0, 0], ["O", "6c", 0, 0, 0.2457]], "relaxed_in": "r²SCAN", "starting_structure": "a calculated one from the Open Quantum Materials Database"}, "ground_state": {"method": "r²SCAN", "program": "our DFT code", "energy_above_hull_meV_per_atom": 77, "magnetic_order": "none"}, "notes_on_the_results": {"notes": ["The band edges are HSE06's, by our DFT code, 1.9 eV apart. Aligned by the mean electrostatic potential, HSE06's valence-band top lies 0.75 eV below r²SCAN's, and its conduction-band bottom 0.30 eV above r²SCAN's, whose gap is 0.91 eV with the supercell's settings. Unless it is said below, a deep level stays put while those edges move, so its depth changes by that edge's shift.", "The defect's levels aren't settled, since at a charge of 0 and −1 a run didn't finish or didn't settle.", "The study goes on without counting those runs of the defect, so none of the numbers below is settled. That leaves no calculated state at a charge of 0 and −1, though one there may be stable. It may lie far lower, so any formation energy below may be far too high, and any charge beyond those that were calculated is a guess. As the Fermi level rises through the gap, the defect's charge goes from +1 to 0. (+1/0) isn't settled: at a charge of 0, a state that holds its electron may be missing. It isn't known whether the defect can turn negative.", "At a charge of +1, it has 2 O at 2.20 Å, where Ag had 2 O at 2.24 Å.", "Formation energy, not settled: 3.11 eV with the Fermi level in mid-gap (2.14 eV at the valence-band top and 3.92 eV or less at the conduction-band bottom), under the conditions of growth that favour the defect most, with chemical potentials, counted from the elements at 0 K, of −6.36 eV for Yb and 0.00 eV for Ag, in equilibrium with elemental Ag, elemental Cu, solid CuO from the Materials Project and solid Yb₂O₃ from the Materials Project. These energies put the crystal 77 meV per atom above its competing phases of other formulas, so it is taken as level with them, which narrows the chemical potentials' range or fixes them.", "At a charge of 0 and −1 at least one starting structure didn't settle, or rearranged the whole cell, and is left out. Where Yb has a partly filled d or f shell, its levels are less sure, since r²SCAN misplaces such a shell. Spin–orbit coupling is left out, though it is strong in the f shell of Yb. Not every starting structure settled in the search for a distortion that traps an electron at a charge of +1, so a lower state at a charge of 0 may have been missed.", "These further numbers aren't settled. With a calculated band mass of 1.1 free-electron masses, a hydrogen-like model would bind the electron at a charge of 0 by roughly 0.17 eV.", "The remaining notes are on the crystal's structure and ground state.", "The crystal's relaxation moved far from the starting structure."]}, "run_times": {"this_property": ["Our DFT code, r²SCAN single point (6 atoms, 5×5×5 k-mesh): 5 s on 4 vCPUs (Intel Xeon).", "Our DFT code, HSE06 single point with band energies (6 atoms, 175 k-points, bands at 4 k-points): 43 s on 16 vCPUs (AMD EPYC).", "Our DFT code, r²SCAN single point with band energies (6 atoms, 200 k-points, bands at 4 k-points): 5 s on 4 vCPUs (Intel Xeon).", "Our DFT code, r²SCAN DFPT Γ-point phonons, permittivity and Born charges with their ground state (6 atoms, 7×7×7 k-mesh, further k-points of its own for the field's response): 22 s on 16 vCPUs (AMD EPYC).", "pydefect, finite-size charge corrections, 9 runs: 1 to 3 s each on 4 vCPUs (AMD EPYC), summing to 21 s.", "Its runs, timed or not, include those on the perfect crystal, and any on an element, but not those behind its hull of competing phases."]}}